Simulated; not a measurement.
{"formula": "NaBC4N4", "space_group": "Fd-3m", "property": "electric field gradients and quadrupole couplings", "method": {"name": "r²SCAN", "program": "dft", "known_error": "In our tests on 74 crystals, 83 quadrupole couplings of various elements lay typically 10% from the measured ones, and within 25% four times in five, though small ones can be far off."}, "notes": ["The gradients are for atoms at rest. Vzz is the tensor's principal value of largest size. A coupling is the size of eQVzz/h, for the isotope's tabulated quadrupole moment Q (Stone, IAEA, INDC(NDS)-0833, 2021).", "The remaining notes are on the crystal's structure and ground state.", "The gap in r²SCAN is typically 20 to 30% too narrow, by our tests."], "values": {"sites": {"Na": {"Vzz_1e21_V_per_m2": 0.0}, "B": {"Vzz_1e21_V_per_m2": 0.0}, "C": {"Vzz_1e21_V_per_m2": -4.74, "asymmetry": 0.0}, "N": {"Vzz_1e21_V_per_m2": -8.59, "asymmetry": 0.0, "Vzz_axis": "along ⟨111⟩ (towards a neighbouring C)", "isotope": "14N", "quadrupole_coupling_size_MHz": 4.25, "highest_NQR_line_MHz": 3.19}}}, "structure": {"origin_choice": 2, "cell": {"a": 11.789}, "sites": [["Na", "8a", 0.125, 0.125, 0.125], ["B", "8b", 0.375, 0.375, 0.375], ["C", "32e", 0.2974, 0.2974, 0.2974], ["N", "32e", 0.241, 0.241, 0.241]], "relaxed_in": "r²SCAN", "starting_structure": "a measured one from the Crystallography Open Database"}, "ground_state": {"method": "r²SCAN", "program": "dft", "energy_above_hull_meV_per_atom": 437, "magnetic_order": "none"}, "notes_on_the_results": {"notes": ["Among the atoms of N, Vzz lies along 4 different directions.", "By Löwdin's projections, N's p orbital along the axis of Vzz holds 1.51 electrons, and the two across it 1.11 each on average. These counts move charge from anions to cations, so they compare only between sites with like neighbours, and to about 0.03 electron. In our tests such counts followed large changes of a gradient, but not always those of about 10%."]}, "run_times": {"this_property": ["r²SCAN single point with electric field gradients (20 atoms, 5×5×5 k-mesh): 7 s on 4 vCPUs (AMD EPYC).", "r²SCAN single point (20 atoms, 5×5×5 k-mesh): 8 s on 4 vCPUs (AMD EPYC).", "Together these used 60 vCPU-seconds."]}}